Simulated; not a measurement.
{"formula": "Cs7Ni4F15", "space_group": "P2_1/c", "property": "altermagnetism and spin splitting", "method": {"name": "r²SCAN+U (U = 2.4 eV on Ni)", "program": "dft", "known_error": "Its classing of a given order agreed with a second analysis for all 137 antiferromagnets in our tests, so it is as sure as the calculated order and structure."}, "notes": ["The remaining notes are on the crystal's structure and ground state.", "In our tests on five chlorides and bromides, the gap in r²SCAN with a U was up to 1.5 eV too narrow. We have tested no fluoride, whose gap may be several eV too narrow.", "r²SCAN+U can choose the wrong magnetic order, or give one to a crystal that really has none."], "structure": {"cell": {"a": 7.873, "b": 10.876, "c": 11.466, "beta": 92.79}, "sites": [["Cs", "2a", 0, 0, 0], ["Cs", "4e", 0.1625, 0.1542, 0.3036], ["Cs", "4e", 0.3305, 0.0045, 0.6678], ["Cs", "4e", 0.4973, 0.1805, 0.0275], ["Ni", "4e", 0.0768, 0.6623, 0.9296], ["Ni", "4e", 0.2575, 0.6729, 0.7299], ["F", "2c", 0, 0, 0.5], ["F", "4e", 0.0216, 0.6021, 0.7614], ["F", "4e", 0.1478, 0.2357, 0.5554], ["F", "4e", 0.1676, 0.7353, 0.0834], ["F", "4e", 0.1698, 0.691, 0.337], ["F", "4e", 0.3099, 0.5928, 0.8941], ["F", "4e", 0.3308, 0.5272, 0.6439], ["F", "4e", 0.4843, 0.7485, 0.7229]], "relaxed_in": "r²SCAN+U (U = 2.4 eV on Ni)", "starting_structure": "a calculated one from the Materials Project"}, "values": {"is_altermagnet": false, "largest_spin_moment_within_a_sphere_μB": 1.73, "best_other_order_less_best_altermagnet_meV_per_magnetic_atom": -5.2}, "ground_state": {"method": "r²SCAN+U", "program": "dft", "energy_above_hull_meV_per_atom": 0, "magnetic_order": "antiferromagnetic"}, "notes_on_the_results": {"notes": ["In the calculated order, spins are parallel out to 2.76 Å, and opposed in all of the Ni1–Ni2 pairs at 4.08 Å and in all of the Ni1–Ni1 pairs at 4.09 Å. An element's sites are numbered as they come in the structure. The real crystal's pattern can be another.", "It isn't an altermagnet, since an inversion takes one spin's atoms to the other's, which makes the two spins' bands the same at every k-point. Of the orders that were searched, the best altermagnet lies 5.2 meV per Ni higher. That compares the best order of each sort on the structure and k-points of the search's rougher runs, and so leaves out what each gains by relaxing."]}}